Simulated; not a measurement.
{"film": "amorphous In–Zn oxide (In:Zn = 1:1)", "defect": "an oxygen vacancy", "method": "Plane-wave PAW DFT in VASP 6.6.1, with the potentials In_d, Ga_d_GW, Zn, O and H, at 450 eV, in a periodic amorphous cell of about 72 metal atoms, made self-consistent at the one k-point (¼, ¼, ¼). Each run begins with a rough one in PBEsol, which in a charged cell gives a BRMIX warning, as it starts from neutral atoms. Every run is a single point at a structure that r²SCAN relaxed in our DFT code, in a cell that a learned potential had quenched. A defect's structure is a minimum from a search about one site. It needn't be the lowest there, nor its charge the stable one. The cell has one defect for about 100 O, and a uniform background cancels any charge. Its O are matched to the perfect film's by the least movement, which also names any vacant site, and a distance from the defect is from the nearest of that site and its H. r²SCAN and LAK are meta-GGAs, and HSE06 is a screened hybrid. A quadrupole coupling, as NMR sees it, is C_Q = eQV_zz/h, where V_zz is the largest principal value in size of the electric field gradient at the nucleus, with the atoms at rest and no spin. η is that tensor's asymmetry, from 0 to 1, and near 1 the sign of C_Q means little. Q is 2.85783 for ²H, −25.58 for ¹⁷O, 772 for ¹¹⁵In, 107 for ⁷¹Ga and 122 for ⁶⁷Zn, in mb (Pyykkö, Mol. Phys. 116, 1328, 2018), the last good to 8%. The cores are frozen, so their polarisation is left out. The atoms described are any H, any hydroxyl's O, the nearest metal to any H on metal and, where electrons are trapped, the nearby metal or pair of metals whose spheres gain most s electrons in r²SCAN. Beside an H, those must also match the metals that hold the electrons in our DFT code. If that leaves no O or no metal, the most changed one is added, which is that within 4 Å whose 1s level the defect moves most, up or down. In, Ga and Zn count as bonded to O within 2.65, 2.35 and 2.5 Å, and to H within 2.45, 2.2 and 2.25, and H to O within 1.3.", "film's_making": "The film is modelled by 7 cubic, periodic and stoichiometric cells of 162 atoms, with no surface and no hydrogen of their own. A learned potential cooled each from a melt, at 10 K/ps from 1,900 to 700 K, at no pressure. 5 more of this film's cells were dropped for beginning to crystallise. r²SCAN relaxed the cells to zero pressure, though a cube keeps a shear stress of about 1 GPa, and aged them: it put a vacancy (neutral, and +2) or a proton at each O, or a hydride beside each metal atom, relaxed, undid that and relaxed again, and kept any form that was over 0.04 eV lower with no O–O or metal–metal bond. A wider search can still find lower ones. A sputtered or ALD film isn't made so, and its structure may differ.", "known_errors": "Against PySCF's r²SCAN with all electrons in 11 small molecules, the gradients at In, Ga and Zn were on average 10 to 12% too small with the usual potentials, and 2 to 4% with semicore ones, which free the next s and p shells. With either they were about 4% too small at O, and 3% too large at H. In four cells of amorphous InGaZnO₄, semicore potentials raised In's by 10%, Ga's by 9% and Zn's by 4%. No value here is corrected for that. In five defects' cells with the usual potentials, a cutoff of 600 eV or four k-points moved an element's in r²SCAN by under 1% on average. No larger cell was tried, and no second code has repeated a film.", "lab_check": "Against seven measured couplings of Zn, Ga and O in crystalline oxides and hydroxides, r²SCAN's median miss was 20%, which misses our bar of 15%, LAK's 20% and HSE06's 18%. r²SCAN's were 20 to 26% too small at three Ga, 43% at the one Zn, and up to 17% too large at three O. With semicore potentials, which we tried afterwards, its median miss was 18%. We found none at In or H, or in a film.", "series": "Quadrupole couplings: oxygen vacancies in amorphous In–Zn oxide (In:Zn = 1:1)", "cell": {"name": "cell 2, site 75", "atoms_with_no_defect": "In36 Zn36 O90", "side_Å": 12.77, "film's_density_g/cm³": 6.32}, "charge": "0", "metals_about_the_vacant_site_in_the_perfect_film": "In3Zn", "atoms_within_4_Å_of_the_defect_or_described_below,_by_their_numbers_in_this_cell,_xyz_in_Å": "the vacant site: 0.00 0.00 0.00; Zn 64: -0.32 1.13 -1.31; In 20: -1.92 0.03 0.62; In 14: 1.19 -2.16 -0.44; O 77: 1.62 1.68 -1.28; In 7: 2.37 1.14 0.56; O 155: 2.56 -0.95 0.68; Zn 58: 1.04 -0.96 2.44; O 104: 0.36 -2.54 1.43; O 158: 1.59 -1.15 -2.29; O 156: -0.85 1.99 2.12; O 90: -0.75 -2.73 -1.38; O 159: 1.77 0.92 2.54; O 91: -1.17 2.89 -1.15; Zn 45: -0.84 3.14 0.71; O 109: -0.81 -0.83 3.19; Zn 55: -0.12 -1.57 -3.05; O 86: -0.08 1.18 -3.25; O 112: -3.28 0.44 -1.14; O 82: -2.86 -1.89 1.16; Zn 41: 1.96 0.81 -3.08", "about_this_form": ["In r²SCAN this form's highest filled level lies 0.3 to 0.7 eV under the conduction edge. ", "Zn 45 gains under 0.2 e of Bader charge in our DFT code's r²SCAN, or a tenth of the two trapped electrons, so it isn't counted as sharing them."], "nuclei": [{"nucleus": "¹⁷O of atom 77", "is": "the most changed O within 4 Å", "neighbours_(and_how_many_O_each_metal_has)": "Zn at 2.02 Å (3 O), Zn at 2.03 Å (5 O), In at 2.06 Å (5 O), In at 2.15 Å (5 O)", "from_the_defect_Å": 2.67, "in_the_perfect_film": "Zn at 1.98 Å (5 O), Zn at 2.05 Å (4 O), In at 2.08 Å (6 O), In at 2.11 Å (5 O)", "moved_from_there_Å": 0.27, "in_the_perfect_film_in_r²SCAN": {"C_Q_MHz": 2.34, "η": 0.78}, "C_Q_MHz": {"r²SCAN": -2.59, "LAK": -2.46, "HSE06": -2.65}, "η": {"r²SCAN": 0.83, "LAK": 0.8, "HSE06": 0.87}}, {"nucleus": "¹¹⁵In of atom 20", "is": "a metal with a share of the trapped electrons", "neighbours": "O at 2.16, 2.21 and 2.26 Å; nearest metal Zn at 2.74 Å", "from_the_defect_Å": 2.02, "in_the_perfect_film": "O at 2.13, 2.15, 2.21, 2.31, 2.34 and 2.36 Å; nearest metal Zn at 3.16 Å", "moved_from_there_Å": 0.42, "s_electrons_gained_in_r²SCAN": 0.18, "in_the_perfect_film_in_r²SCAN": {"C_Q_MHz": -205, "η": 0.26}, "C_Q_MHz": {"r²SCAN": -321, "LAK": -337, "HSE06": -345}, "η": {"r²SCAN": 0.23, "LAK": 0.22, "HSE06": 0.22}}, {"nucleus": "⁶⁷Zn of atom 45", "is": "a metal that gains s electrons but holds little of the trapped ones", "neighbours": "O at 1.82, 1.87 and 1.90 Å; nearest metal Zn at 2.89 Å", "from_the_defect_Å": 3.33, "in_the_perfect_film": "O at 1.88, 1.90, 1.93 and 2.30 Å; nearest metal In at 3.01 Å", "moved_from_there_Å": 0.43, "s_electrons_gained_in_r²SCAN": 0.05, "in_the_perfect_film_in_r²SCAN": {"C_Q_MHz": 29.8, "η": 0.72}, "C_Q_MHz": {"r²SCAN": 55.0, "LAK": 55.8, "HSE06": 56.1}, "η": {"r²SCAN": 0.46, "LAK": 0.45, "HSE06": 0.51}}], "other_atoms_within_4_Å": {"columns": "the atom (and its neighbours), its distance from the defect in Å, C_Q in MHz in the perfect film in r²SCAN, the same here in r²SCAN, LAK and HSE06, and η here in r²SCAN", "rows": ["Zn 64 (3 O, was 4 O) 1.76 23.7 -10.9 -11.7 -11.8 0.92", "In 14 (5 O, was 6 O) 2.51 -138 159 -158 -168 0.99", "In 7 (5 O, was 6 O) 2.69 -250 214 213 223 0.92", "O 155 (In3Zn) 2.81 2.61 3.17 2.95 3.38 0.66", "Zn 58 (5 O) 2.82 -14.7 -15.0 -15.3 -15.3 0.99", "O 104 (In2Zn2) 2.93 1.47 1.61 1.46 1.72 0.87", "O 158 (InZn3) 3.02 4.33 4.03 3.83 4.19 0.23", "O 156 (Zn3, was InZn3) 3.03 -1.67 2.30 2.25 2.42 0.88", "O 90 (In3Zn) 3.15 -2.61 -2.68 -2.54 -2.84 0.33", "O 159 (In2Zn2) 3.23 -1.81 -2.17 -2.05 -2.36 0.28", "O 91 (InZn3) 3.33 -1.13 -1.55 -1.40 1.61 0.99", "O 109 (In2Zn, was In3Zn) 3.39 1.79 3.14 2.97 3.31 0.71", "Zn 55 (4 O) 3.43 30.6 -27.7 -28.0 -28.9 0.78", "O 86 (Zn4) 3.46 1.88 2.66 2.48 2.72 0.85", "O 112 (In3Zn) 3.50 3.38 -3.60 -3.46 -3.85 0.55", "O 82 (In4) 3.62 1.70 -1.47 -1.38 -1.51 0.93", "Zn 41 (5 O) 3.74 14.0 17.9 18.3 17.9 0.14"]}, "run_times": ["r²SCAN ground state, with core levels and field gradients, in VASP, 2 runs (161 to 162 atoms): 638 to 1,083 s each on 16 vCPUs (AMD EPYC).", "LAK ground state, with core levels and field gradients, in VASP (161 atoms): 597 s on 16 vCPUs (Intel Xeon).", "HSE06 ground state, with core levels and field gradients, in VASP (161 atoms): 1,951 s on 16 vCPUs (Intel Xeon)."]}